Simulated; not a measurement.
{"formula": "Zr5Ru6Sb", "space_group": "Immm", "property": "Mössbauer parameters", "of": {"nucleus": "99Ru"}, "method": {"name": "r²SCAN", "program": "our DFT code", "known_error": "In our tests its isomer shifts missed 11 measured ones by 0.06 mm/s on average, of a range of 1.9."}, "notes": ["The parameters are for atoms at rest. Velocities are for the γ ray of 89.4 keV. The coupling is eQVzz, for the excited level's tabulated quadrupole moment Q of +231 mb (Stone, IAEA, INDC(NDS)-0833, 2021). A site's number counts its element's sites in the structure's order.", "The isomer shift is against Ru metal, from the density at the nucleus by a straight line that is fitted to the measured shifts of 11 sites. Four of those are complex ions, which we calculated in salts of our own choice. We haven't compared this nucleus's calculated couplings with measured ones.", "Spin–orbit coupling is left out, which can move the gradients at and beside Sb. In our tests it moved some heavy elements' by next to nothing, and Bi's in Bi₂Se₃ by over half."], "structure": {"cell": {"a": 4.587, "b": 6.489, "c": 13.815}, "sites": [["Zr", "2a", 0, 0, 0], ["Zr", "4i", 0, 0, 0.3372], ["Zr", "4j", 0.5, 0, 0.1685], ["Ru", "4h", 0, 0.2525, 0.5], ["Ru", "8l", 0, 0.2495, 0.1663], ["Sb", "2d", 0.5, 0, 0.5]], "relaxed_in": "r²SCAN", "starting_structure": "a guess, made by putting other elements into another crystal's structure, and relaxing or resizing it with learned potentials"}, "values": {"sites": {"Ru1": {"isomer_shift_mm_per_s": -0.36, "quadrupole_coupling_mm_per_s": 0.04, "Vzz_1e21_V_per_m2": 0.47, "asymmetry": 0.68, "Vzz_axis": "along b"}, "Ru2": {"isomer_shift_mm_per_s": -0.21, "quadrupole_coupling_mm_per_s": -0.08, "Vzz_1e21_V_per_m2": -1.08, "asymmetry": 0.53, "Vzz_axis": "at 65° to its shortest bond (to Zr)"}}, "mean_isomer_shift_mm_per_s": -0.26}, "ground_state": {"method": "r²SCAN", "program": "our DFT code", "energy_above_hull_meV_per_atom": 40, "magnetic_order": "none"}, "repeats": [{"of": "a Mössbauer calculation", "report": ["Mössbauer parameters of ⁹⁹Ru, by VASP in r²SCAN, for the crystal at rest and without moments. Every atom is held where it was in our DFT code's calculation of the quadrupole splitting.", "Ru1: quadrupole coupling eQVzz +0.04 mm/s, from Vzz = +0.48 along b and η = 0.57.", "Ru2: quadrupole coupling eQVzz −0.08 mm/s, from Vzz = −1.03 along b and η = 0.32.", "Vzz is in 10²¹ V/m², and the coupling is for Q = +231 mb, which is the excited level's.", "Spin–orbit coupling is left out, which can move the gradients at and beside Sb.", "By ABINIT in r²SCAN, with every atom held where it was in our DFT code's calculation, the isomer shift of ⁹⁹Ru is −0.37 mm/s at Ru1 and −0.23 mm/s at Ru2, with a mean of −0.28. ABINIT freezes the core electrons, so it has a straight-line calibration of its own, which misses 11 measured sites by 0.06 mm/s on average.", "ABINIT's shift is for our DFT code's structure, and comes from a line of its own, fitted to nearly the same measured crystals. The number of sites follows from the structure, which the repeat holds, so it isn't checked."]}], "notes_on_the_results": {"notes": ["By Löwdin's projections, Ru1's d orbitals hold 7.52 electrons, and dxy + dx²−y² − (dxz + dyz)/2 − dz² is +0.01, with z along the axis of Vzz; Ru2's d orbitals hold 7.46 electrons, and dxy + dx²−y² − (dxz + dyz)/2 − dz² is 0.00, with z along the axis of Vzz. These counts move charge from anions to cations, so they compare only between sites with like neighbours, and to about 0.03 electron. A positive imbalance makes Vzz more positive, but uneven p orbitals, which aren't counted, often outweigh it."]}, "run_times": {"this_property": ["Our DFT code, r²SCAN single point with electric field gradients, 2 runs (12 atoms): 11 s (480 k-points) and 17 s (960 k-points) on 16 vCPUs (AMD EPYC).", "Our DFT code, r²SCAN single point (12 atoms, 480 k-points): 16 s on 16 vCPUs (AMD EPYC).", "Together these used 12 vCPU-minutes."]}}